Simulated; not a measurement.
{"subject": "Segregation of P in place of Co to the coincidence interface of B20 CoSi(001) with O-terminated α-quartz SiO2(0001)", "series": ["Guests in place of Co at the coincidence interface of B20 CoSi(001) with O-terminated α-quartz SiO2(0001), in which the guest changes", "P in place of Co at the interfaces of CoSi (B20), in which the other material or the faces that meet changes"], "method": "Plane-wave PAW r²SCAN, at a cutoff of 540 eV, with no spin–orbit coupling, zero-point energy or entropy. The periodic cell has 281 sites and one guest for every 1.54 nm² of the interface, 8.8 Å from its images. Its size is fixed, and its second interface, whose atoms are held, is 11.4 Å away across the CoSi. The learned potential PET-MAD proposed forms at the interface from 94 starts. r²SCAN relaxed 8 of those forms, mostly the likeliest to be lowest. The perfect crystal, in a cell of 128 sites, was searched likewise. Throughout, the perfect crystal included, the guest replaces one Co atom. It may prefer another sort of site, which isn't compared here. A guest beside a vacancy wasn't tried, and a large one may lie lower there. Nor was it tried on the sites of the SiO2 or inside that, where it may lie lower. Relaxations ran to 0.015 eV/Å, looser than the program's default, on 3 k-points with a Gaussian smearing of 0.25 eV. Each energy is a single point on 18 k-points, at a smearing of 0.15 eV, with a search for lower electronic states, extrapolated to no smearing. In those the program solves a few k-points and interpolates to the rest, which isn't its default, and the search's trials take a coarser mesh. The other cells' meshes are about as dense. The other methods are such single points on r²SCAN's lowest structures, scaled to their own volume of CoSi: PBEsol (510 eV, lengths × 1.0007) and RPBE (510 eV, lengths × 1.0174). Neighbours are an element's atoms up to 1.25 times as far as its nearest. A segregation energy is a form's energy less that of the guest's lowest form in the perfect crystal, so a negative one means that the interface binds it. The perfect crystal's lowest form was also relaxed in r²SCAN in a cell of 432 sites. That changes its lowest energy by -0.27 eV in r²SCAN, and the segregation energies count from there. PBEsol and RPBE take r²SCAN's change. Whether the guest would dissolve or precipitate isn't tested.", "known_errors": "In our tests on 6 cases at interfaces, twice the area moved the lowest segregation energy by 0.04 eV on average (8% of the mean size, and at most 0.11 eV), and the change in the work of separation by 0.07 eV on average (8% of the mean size, and at most 0.18 eV). Harder searches on other potentials found a form over 0.05 eV lower, in the bulk or at the interface, in none of 20 random cases, and on the faces in 4 of 20. None of those tests had a compound wire or SiO2. ", "lab_check": "Too few measurements could be compared to pass or fail our segregation energies at interfaces. Against the only one, a loosely measured enthalpy at Al's interface with Al₂O₃, r²SCAN bound the guest too weakly, by 57% of the measured size.", "clean_interface": {"method": "r²SCAN", "surface_cells_of_wire_and_partner": [8, 7], "angle_between_their_shortest_lattice_vectors_deg": 0.0, "wire_strain_percent": 0, "partner_principal_strains_percent": [2.9, 1.8], "wire_thickness_A": 11.4, "partner_thickness_A": 11.0, "wire_atoms_in_a_full_layer": 32, "wire_atoms_added_at_the_interface": 2, "wires_outer_layers": [{"atoms": 34, "spacing_from_the_partners_first_layer_A": 1.99}], "pairs_across_the_interface": {"Co-O": {"shortest_A": 1.89, "within_2.3_A": {"pairs_per_nm2": 2.6, "mean_A": 2.13}}, "Co-Si": {"shortest_A": 3.05}, "Si-O": {"shortest_A": 1.63, "within_2.12_A": {"pairs_per_nm2": 9.1, "mean_A": 1.69}}, "Si-Si": {"shortest_A": 2.9}}, "work_of_parting_one_layer_within_the_wire_J_m2": 3.19, "partner": "Every layer of it has distorted, by 0.24 to 0.76 Å.", "doubts": ["Some of these results are doubtful; see the notes after them."], "found_by": "learned potentials' searches over translations and the number of the wire's formula units, with the lowest forms relaxed in r²SCAN. The orientation and termination were chosen, and the interface was kept sharp.", "antisites": "The clean interface already has Si on a site of the crystal's Co (0.2 Å from the plane) and Co on a site of the crystal's Si (1.7 Å from the plane). Sites here are named by their atoms in the clean cell. So a guest or vacancy in such an atom's place is really on the other sublattice, and its binding includes that antisite's removal, while the other element in its place restores the crystal's order.", "notes_on_the_results": {"doubts": ["It has an electronic state 2.21 eV a cell below the one in which it was relaxed."]}}, "doubts": ["Some of these results are doubtful; see the notes after them."], "in_the_perfect_crystal": [{"form": "in place of Co", "r²SCAN": {"site_without_the_guest": {"neighbours": "7 Si at a mean 2.35 Å and 6 Co at a mean 2.70 Å", "Voronoi_volume_A3": 10.5}, "guest_off_that_site_A": 0.45, "guest_to_neighbours_A": {"Si": [2.25, 2.36, 2.43, 2.56, 2.64, 2.68, 2.7], "Co": [2.34, 2.35, 2.38, 2.61]}, "guest_Voronoi_volume_A3": 11.2, "largest_move_of_the_host_A": 0.31, "guest_Bader_charge_e": -1.01}}], "at_the_interface": [{"form": "in place of Co, 1.3 Å from the plane", "such_places_per_nm2": 0.65, "r²SCAN": {"site_without_the_guest": {"neighbours": "6 Si at a mean 2.53 Å, 5 Co at a mean 2.45 Å and 2 O at a mean 3.18 Å", "Voronoi_volume_A3": 11.5}, "guest_off_that_site_A": 1.11, "guest_to_neighbours_A": {"Co": [2.13, 2.23, 2.26, 2.59], "Si": [2.2]}, "guest_Voronoi_volume_A3": 14.4, "largest_move_of_the_host_A": 0.6, "guest_Bader_charge_e": -0.83, "segregation_energy_eV": -4.66}}, {"form": "in place of Co, 1.8 Å from the plane", "such_places_per_nm2": 0.65, "r²SCAN": {"site_without_the_guest": {"neighbours": "4 Si at a mean 2.29 Å and 7 Co at a mean 2.61 Å", "Voronoi_volume_A3": 11.5}, "guest_off_that_site_A": 0.88, "guest_to_neighbours_A": {"Co": [2.17, 2.17, 2.17, 2.26, 2.31, 2.48], "Si": [2.58, 2.6, 2.72, 2.79, 2.91], "O": [2.97, 3.69]}, "guest_Voronoi_volume_A3": 10.6, "largest_move_of_the_host_A": 1.29, "guest_Bader_charge_e": -0.49, "segregation_energy_eV": -4.56}}, {"form": "in place of Co, 1.2 Å from the plane", "such_places_per_nm2": 0.65, "note": "The guest has parted from the site that it emptied or the atom that it pushed out, so this is two defects.", "r²SCAN": {"site_without_the_guest": {"neighbours": "5 Si at a mean 2.37 Å and 3 Co at a mean 2.47 Å", "Voronoi_volume_A3": 13.2}, "guest_off_that_site_A": 3.23, "guest_to_neighbours_A": {"Co": [2.13, 2.16, 2.3], "Si": [2.24]}, "guest_Voronoi_volume_A3": 15.5, "largest_move_of_the_host_A": 1.41, "guest_Bader_charge_e": -0.71, "segregation_energy_eV": -4.56}}, {"form": "in place of Co, 1.3 Å from the plane", "such_places_per_nm2": 0.65, "r²SCAN": {"site_without_the_guest": {"neighbours": "5 Si at a mean 2.37 Å and 3 Co at a mean 2.47 Å", "Voronoi_volume_A3": 13.2}, "guest_to_neighbours_A": {"Co": [2.23, 2.42, 2.43], "Si": [2.38, 2.38, 2.49, 2.54]}, "guest_Voronoi_volume_A3": 15.2, "largest_move_of_the_host_A": 0.43, "guest_Bader_charge_e": -0.98, "segregation_energy_eV": -4.11}}, {"form": "off its site, 2.1 Å from the plane, with one Co site left empty 1.9 Å away", "such_places_per_nm2": 0.65, "r²SCAN": {"site_without_the_guest": {"neighbours": "6 Si at a mean 2.31 Å and 6 Co at a mean 2.69 Å", "Voronoi_volume_A3": 11.1}, "guest_off_that_site_A": 1.94, "guest_to_neighbours_A": {"Co": [2.11, 2.18, 2.19, 2.24, 2.25], "Si": [2.41, 2.42, 2.68, 2.73, 2.75]}, "guest_Voronoi_volume_A3": 10.7, "largest_move_of_the_host_A": 0.32, "guest_Bader_charge_e": -0.52, "segregation_energy_eV": -4.02}}, {"form": "in place of Co, 1.6 Å from the plane", "such_places_per_nm2": 0.65, "r²SCAN": {"site_without_the_guest": {"neighbours": "1 O at a mean 2.20 Å, 4 Si at a mean 2.36 Å and 6 Co at a mean 2.77 Å", "Voronoi_volume_A3": 12.3}, "guest_off_that_site_A": 0.65, "guest_to_neighbours_A": {"Co": [2.11, 2.27, 2.39, 2.4], "Si": [2.39, 2.44, 2.52], "O": [2.83, 3.41]}, "guest_Voronoi_volume_A3": 12.7, "largest_move_of_the_host_A": 0.58, "guest_Bader_charge_e": -0.65, "segregation_energy_eV": -3.66}}, {"form": "in place of Co, 1.1 Å from the plane (the roomiest site)", "such_places_per_nm2": 0.65, "r²SCAN": {"site_without_the_guest": {"neighbours": "1 O at a mean 2.23 Å, 4 Si at a mean 2.35 Å and 4 Co at a mean 2.75 Å", "Voronoi_volume_A3": 13.8}, "guest_off_that_site_A": 0.38, "guest_to_neighbours_A": {"Co": [2.31, 2.4, 2.51], "Si": [2.36, 2.38, 2.43], "O": [2.87, 3.26]}, "guest_Voronoi_volume_A3": 16.1, "largest_move_of_the_host_A": 0.66, "guest_Bader_charge_e": -0.79, "segregation_energy_eV": -3.54}}], "lowest_form": {"segregation_energy_eV": {"r²SCAN": -4.66, "PBEsol": -4.64, "RPBE": -4.27}, "agreement": "The methods agree on the sign. In r²SCAN, PBEsol and RPBE the interface binds the guest. They span 0.39 eV, or 8% of the largest."}, "structure": {"about": "The lowest form at the interface, relaxed in r²SCAN, in Å, from the guest outwards. The interface is normal to z.", "cell": [[8.764, 0.0, 0.0], [-4.382, 17.529, 0.0], [0.449, 0.479, 22.386]], "atoms": "P 0.00 0.00 0.00; Co 1.45 1.52 -0.33; Si -1.99 0.47 0.82; Co -1.14 0.34 -1.88; Co 2.06 -0.92 0.12; Co -0.95 2.40 -0.09; Si 0.89 -2.15 1.54; Si 1.01 0.44 -2.63; O -0.59 -1.96 2.25; O -2.23 0.06 2.38; Si -1.98 -1.75 -1.92; Si 1.04 2.82 1.41; Co 0.11 -1.81 -2.83; Co 1.01 -3.18 -0.48; Si -1.20 -3.22 0.14; Si 2.26 -1.79 -1.93; O -0.46 2.82 2.15; Si 3.40 0.93 0.62; Si -1.30 -0.93 3.28; Co -3.40 1.29 -0.55; Co 3.23 0.38 -1.89; Co 0.17 2.60 -2.73; Si -2.02 2.47 -2.10; O -0.21 -0.03 4.05; Si 2.37 2.68 -1.99; Co 1.11 3.99 -0.46; O 1.70 -2.47 2.95; O 3.58 0.74 2.25; Si -3.40 0.40 -2.72; O 1.98 2.77 2.75; Si 3.24 -3.02 0.26; Si -1.15 1.24 -4.12; Co -3.32 -3.02 -0.69; Si 4.49 -0.98 -0.45; Co -1.17 -4.02 -1.97; Co -2.07 -0.89 -4.08; Co 3.52 3.16 -0.09; Co 2.30 -0.86 -4.06; Si -3.09 3.64 -0.29; Si 2.99 1.69 3.41; Si 0.98 -3.95 -2.74; Si 0.17 -0.95 -4.94; Co -1.19 4.68 -1.65; O 2.27 0.76 4.51; O -2.16 -1.82 4.28; Si -1.12 3.93 3.16; Co 1.07 1.30 -4.97; Si 0.94 0.15 5.17; Si -1.21 -3.13 -4.16; Si 0.11 -5.33 -0.48; Si 3.20 1.28 -4.09; Co 3.19 -4.00 -1.81; O 3.35 -3.96 1.69; Co 4.43 -1.82 -2.78; Si 2.92 -3.50 3.21; O -2.09 3.11 4.15; Si 0.98 4.85 -2.63; Co -2.06 -5.22 0.23; Co -4.24 2.60 -2.76; O -1.80 5.00 2.16; Co -2.05 3.52 -4.06; Si -1.50 5.59 0.62; Co 2.33 3.53 -4.07; Co 2.27 -5.41 0.31; Si -3.42 -3.97 -2.77; Co 1.03 -3.07 -5.02; Si 0.19 3.47 -4.87; Si 3.16 -3.13 -4.13; O 1.31 -1.27 5.82; Co -3.33 1.31 -4.98; O -0.03 4.72 4.03; O -2.37 -5.39 2.12; Co 0.44 6.25 -0.26; Si 2.73 5.70 0.27; O 4.16 -2.77 3.93; Co -1.12 0.36 -6.25; O 0.39 1.18 6.30; O -3.06 1.01 5.56; O -0.20 -5.25 3.74; Si -3.39 4.83 -2.70; Si -3.32 2.51 5.02; Si -4.21 -0.94 -4.92; Si -3.42 -2.51 4.99; O -4.60 2.54 4.07; O 2.37 -4.72 4.10; Si -2.02 -6.13 -1.98; Co -3.35 -3.08 -5.01; Co -3.38 5.84 -0.64; Co 0.14 -6.20 -2.82; Si 2.34 -6.15 -1.96; Si -2.04 -1.76 -6.39; O 0.55 -3.81 5.81; Si 2.36 -1.76 -6.32; Si -1.37 -6.14 3.06; Co -2.08 -5.28 -4.13; Co 3.25 0.38 -6.22; Si 4.59 -5.30 -0.55; Co 2.30 -5.26 -4.09; O 1.43 3.59 5.91; Si -1.20 5.64 -4.08; Si 0.96 -5.05 4.85; Si -2.02 2.63 -6.28; Si 0.99 0.46 -7.13; Si 0.81 -2.51 6.72; Si 2.38 2.63 -6.29; Si 1.11 4.97 5.15; Si 1.21 -6.99 1.52; Si 0.18 -5.32 -4.97; Si -4.20 3.46 -4.91; O 2.48 5.45 4.44; O -2.95 -3.91 5.63; O -0.47 -7.18 2.01; Co 0.10 -1.83 -7.26; Co 0.11 6.94 -2.82; Si -1.92 7.01 -1.86; Si -1.20 -7.41 0.29; Si 0.82 2.58 7.01; Co -1.13 -4.00 -6.29; Co 0.13 2.61 -7.07; Co 1.01 -7.49 -0.63; Si 2.31 6.98 -1.98; Si -3.56 -0.01 6.73; Co -5.54 4.87 -1.88; Co 1.06 5.71 -4.98; Si 2.82 6.45 3.22; O -0.57 -2.10 7.44; Si 0.68 7.61 1.51; Co -1.11 4.77 -6.21; Si -3.40 0.40 -7.14; O 4.84 -1.47 6.12; O 1.45 7.31 2.93; O -3.63 3.45 6.29; Si 3.34 -7.38 0.02; Co 3.26 -4.00 -6.27; O -5.58 5.62 1.88; Co 4.49 -6.20 -2.83; O -2.37 -0.16 7.81; Co -2.04 7.93 0.31; Si 1.01 -3.93 -7.21; Co -3.32 5.71 -4.99; O 1.87 -7.54 2.91; O -0.50 3.24 7.64; O 3.84 0.52 7.40; Co 2.11 8.08 -0.08; O -2.05 -7.10 4.17; O 1.96 -2.81 7.81; O -0.77 8.26 2.07; Si 4.55 -5.34 -4.97; Co 4.50 -1.78 -7.12; Co -1.11 -8.34 -1.98; O 1.14 -6.39 5.71; O 1.96 2.27 8.12; Si 1.02 4.84 -7.11; Co -4.27 6.98 -2.82; Si -1.19 -7.49 -4.18; Si -1.17 1.35 -8.48; Co -4.28 2.59 -7.12; Si -1.30 -1.15 8.53; O 0.58 6.12 6.17; Co 2.23 -0.90 -8.38; Co -1.96 -0.82 -8.55; Si 1.01 -8.35 -2.79; Si -3.41 -3.96 -7.17; O -3.53 6.01 5.57; Si -5.57 5.66 -4.11; Si -4.38 7.85 -0.40; Co 1.06 -7.46 -5.04; Si -2.02 -6.15 -6.38; Co -2.05 7.87 -4.08; Si 2.37 -6.13 -6.36; O -2.13 7.80 4.28; Si 3.19 -7.51 -4.16; Si -3.68 4.97 6.79; Co 3.24 -8.38 -1.95; Si -1.17 -3.13 -8.60; Co 5.46 -7.42 -0.68; Si 3.21 1.21 -8.59; Co -2.05 3.50 -8.33; Si 3.11 1.27 8.64; Si 0.18 7.83 -4.95; Si -3.38 4.84 -7.14; O -0.20 -0.26 9.31; Co 1.03 1.43 -9.19; Co 2.36 3.51 -8.36; Co 0.14 -6.17 -7.19; O -4.71 7.40 3.70; Si 0.13 -0.66 -9.51; O 4.03 -4.44 7.45; Co -5.48 4.79 -6.24; O -2.17 -5.05 7.88; O -2.38 5.18 7.73; Si -3.60 7.46 4.89; Si 3.21 -3.05 -8.56; Si -1.34 4.27 8.57; Si -2.01 7.02 -6.36; Si 2.99 -8.58 3.43; Si 2.39 7.02 -6.34; Si 3.14 -3.64 8.52; O 4.14 -7.80 4.21; Co -3.33 1.44 -9.12; O 2.39 0.17 9.59; Si 5.40 -4.96 6.79; O -2.09 -2.11 9.56; Co 0.14 7.01 -7.18; Si 0.24 3.56 -9.40; Co 1.08 -3.11 -9.54; Si 0.76 -7.55 6.76; Si -4.19 7.84 -4.97; Co -2.07 -5.26 -8.47; Co -3.31 -2.90 -9.20; Si -1.18 5.57 -8.48; Co 2.41 -5.19 -8.47; Si 0.94 7.52 6.90; O 5.14 -6.42 6.16; Si 5.38 -8.38 -2.73; O -2.17 3.34 9.58; Si 1.00 -0.05 10.37; O -0.59 -7.16 7.56; O 1.49 8.58 5.80; O 4.07 -2.57 9.30; O -5.09 5.17 7.56; Co 4.50 -6.19 -7.20; Co 5.43 -7.47 -5.05; Co -1.09 -8.38 -6.30; Si 5.48 -7.57 5.08; Si -1.20 -6.11 8.64; O -4.52 2.08 9.42; O -0.33 5.35 9.22; Si 0.11 -5.24 -9.33; O 0.00 -5.33 9.34; Si -3.40 -0.47 -10.23; Co 1.04 5.75 -9.14; O 0.24 0.60 -10.89; Co -4.23 6.99 -7.23; Si -4.21 3.57 -9.41; O 2.54 -4.68 9.57; Co 3.26 -8.39 -6.29; Co -6.43 7.90 -4.11; O 2.12 7.29 7.97; O 0.52 -1.74 -10.87; Si 1.03 -8.30 -7.23; O 2.02 -7.69 7.75; Si -3.51 -2.24 10.32; O -0.37 8.13 7.60; O -3.95 8.60 5.97; Si -3.38 2.67 10.39; Co -3.33 5.74 -9.31; O 2.24 5.45 9.80; Si -1.16 -7.50 -8.67; O -3.14 0.97 -11.12; O 0.04 3.67 -11.05; Si 1.27 -5.27 10.38; Si -5.54 5.63 -8.64; O -3.83 -0.81 11.04; Co -1.99 7.86 -8.54; Si 0.74 5.45 10.42; O 0.39 -4.58 -10.88; Si 3.18 -7.51 -8.56; Si 4.57 -5.08 -9.73; Co 1.04 -7.30 -9.36; Si -5.65 6.22 8.67; O -2.11 -6.92 9.70; Si 5.37 -8.33 -7.23; O -4.54 3.23 -11.01; O -4.35 6.97 9.22; Si -0.09 7.53 -9.86; Si 3.11 -8.52 8.61; O 4.97 -3.84 -10.90; O 4.09 -7.47 9.40; O -2.01 8.07 9.66; O 0.11 6.34 -11.09; O -3.18 5.63 -11.15; O 1.59 -6.62 11.14; Si -4.17 8.01 -9.46; Co 5.41 -7.36 -9.36; Si -3.27 7.33 10.37; Co -6.39 7.89 -8.40; O 4.51 -6.29 -10.97; Si 5.24 -7.10 10.44; O -4.54 7.90 -11.06; O 4.98 -8.72 -10.76"}, "notes_on_the_results": {"doubts": ["r²SCAN gives CoSi moments here that are probably that functional's error, and which have moved its values at such interfaces by up to about 30%. So the other methods are the better guide.", "In r²SCAN, PBEsol and RPBE, at the interface, the cell without the guest is magnetic, which may be an artefact."]}, "run_times": ["relaxations with the learned potential PET-MAD, which propose the guest's sites, 2 runs (128 to 281 atoms): 101 to 2,543 s each on 16 vCPUs (AMD EPYC, Intel Xeon).", "r²SCAN relaxation, 3 runs (128 atoms): 78 to 245 s each on 8 vCPUs (AMD EPYC, Intel Xeon).", "r²SCAN single point, with a search for lower electronic states, in the DFT code, 4 runs (128 to 281 atoms): 32 to 675 s each on one H200.", "r²SCAN single point, with a search for lower electronic states, in the DFT code (128 atoms): 624 s on 16 vCPUs (Intel Xeon).", "PBEsol stresses of the perfect crystal, for its lattice, in the DFT code (8 atoms): 11 s on 16 vCPUs (AMD EPYC).", "PBEsol single point, with a search for lower electronic states, in the DFT code (128 atoms): 390 s on 16 vCPUs (Intel Xeon).", "PBEsol single point, with a search for lower electronic states, in the DFT code (128 atoms): 22 s on one H200.", "RPBE stresses of the perfect crystal, for its lattice, in the DFT code (8 atoms): 11 s on 16 vCPUs (AMD EPYC).", "RPBE single point, with a search for lower electronic states, in the DFT code (128 atoms): 337 s on 16 vCPUs (Intel Xeon).", "RPBE single point, with a search for lower electronic states, in the DFT code, 2 runs (128 to 281 atoms): 27 to 43 s each on one H100.", "r²SCAN relaxation, 2 runs (281 atoms): 24 to 123 s each on one H200.", "r²SCAN relaxation, 16 runs (281 atoms): 360 to 2,237 s each on 16 vCPUs (AMD EPYC, Intel Xeon, Intel Xeon 6975P-C).", "r²SCAN relaxation, in which at least one calculation stopped for want of memory: 3,009 s on 16 vCPUs (AMD EPYC).", "r²SCAN single point, with a search for lower electronic states, in the DFT code, 16 runs (128 to 432 atoms): 42 to 279 s each on one H100.", "r²SCAN relaxation, 7 runs (281 to 432 atoms): 20 to 80 s each on one H100.", "PBEsol single point, with a search for lower electronic states, in the DFT code, 2 runs (281 atoms): 76 to 80 s each on one H100.", "RPBE single point, with a search for lower electronic states, in the DFT code (281 atoms): 36 s on one H200."]}